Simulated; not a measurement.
{"material": "amorphous SiO₂/largely crystalline HfO₂ with an oxide layer of Ga, at 10.9×10¹⁴ cations/cm²", "family": "thinner and thicker dipole layers between amorphous silica and largely crystalline hafnia", "design": {"dopant": "Ga", "codopant": null, "share": 50, "cations": 12}, "added_cations_1e14_per_cm2": {"Ga": 10.88}, "method": "Learned potentials made this structure. NEP89 quenched the two films, and PET-MAD relaxed them, and then, with every mass set to 25 u, melted the middle of the stack at 5000 K, held it at 3200 K for 4.5 ps, cooled it to 1400 K in 9 ps and then to 100 K, and relaxed it. r²SCAN at 500 eV (PAW, Γ point, dipole correction) then relaxed it for up to 12 steps, towards 0.12 eV/Å. Atoms tagged 0 stayed where the potentials put them, and those tagged 2 moved as one body. The undoped stacks' and crystalline oxides' values were calculated beforehand in the DFT code, with the same PAW files. A threshold shift is the vacuum step of a blank, which is the same stack with a layer of HfO₂, less this stack's. The blank's layer has as many cations as this one. What HSE06 adds to the blank is taken from a blank with eight. No cell was tested for whether bonds still join the silica to the hafnia.", "check_against_measurements": "At this dose the method failed its check. With La, Al and Y, mean shifts from the blank were 0.37 V off, where predicting no shift gives 0.29, though the three came out in the measured order. From the stack with no layer, which wasn't the check's zero, they were 0.20 V off. The measured values were interpolated or scaled from other doses, and the other elements and quantities are unchecked at this one. No measured shift was compared for Ga.", "limits": "There is no silicon channel, gate metal or fixed charge, and the layer was put at the interface by hand. The potentials have no explicit long-range electrostatics. PET-MAD's energies favour large dipoles more than r²SCAN's do, so it probably exaggerates differences between layers. The slab's free faces can set its gap. The melt's height is fixed by an assumed volume for each oxide, which the added thickness mostly repeats.", "note": "This is one small glass. Its step scatters from glass to glass by 0.6 to 1.2 V, depending on the layer, so only the mean of many is a prediction. A state's shares are as the DFT code divides it among the atoms, and another division would give other shares.", "zero_of_the_shifts": "The blank only adds HfO₂ to HfO₂, which should shift nothing, yet its vacuum step lies 0.41 ± 0.05 V from that of the stack with no layer, for an unknown cause. So the zero of these shifts is unsure by about that much, and those from the blank were mostly more negative than the measured ones.", "threshold_shift_of_all_cells_V": {"mean": 0.132, "standard_error": 0.076, "cells": 128, "mean_from_the_stack_with_no_layer": 0.542}, "r2SCAN": {"vacuum_step_hafnia_less_silica_eV": -3.098, "slab_gap_eV": 3.051, "highest_filled_state_shares": {"O": 0.95, "Si": 0.03, "Hf": 0.0, "Ga": 0.02}, "lowest_empty_state_shares": {"O": 0.53, "Si": 0.01, "Hf": 0.25, "Ga": 0.21}, "threshold_shift_V": 1.288, "largest_force_left_eV_per_angstrom": 0.259, "dopants": {"Ga": {"effective_coordination_number": 4.13, "oxygen_bond_angstrom": 1.859, "share_of_its_oxygens_on_Si": 0.39, "share_of_its_oxygens_on_Hf": 0.61}}, "Si_O_Si_bridges": 39, "oxygens_on_one_Si": 18, "O_O_bonds": 0}, "structure_from_the_learned_potentials": {"cell_angstrom": [10.5, 10.5, 30.0], "elements": "O Si Si Si O O O Si O O O Si Si O Si O Si Si Si O Si O O Si O O O Si Si O O O O O Si O O Si O O Si O O O O Si O O Si O O O O Si O Si O O O Si Si O O Si O O O O O O O O Hf O O Hf O O O O Hf O O Hf Hf O Hf O O O Hf O Hf O O O O O Hf O Hf O O O Hf O O Hf O O Hf Hf O O Hf O O O O Hf Hf O O O O Hf O Hf O O Hf O O O Hf O O O Hf O Hf O O Hf O O O O Ga Ga O Ga Ga Ga O Ga O O Ga O O O O O O Ga Ga O Ga O O O Ga Ga", "tags": "111000111110010001101110010110011100010110000011001010110000011100100001212122111212211222111112212121112212111121222211221111222212112222221121111111111111111111111111111111", "positions_angstrom": [[5.416, 2.565, 11.925], [4.858, 4.004, 11.572], [6.369, 7.431, 9.307], [1.159, 3.825, 6.128], [6.919, 7.622, 6.143], [6.469, 1.469, 6.365], [10.122, 3.932, 9.955], [9.562, 2.591, 10.755], [1.499, 0.551, 13.106], [7.788, 10.086, 11.142], [6.178, 5.064, 14.606], [8.874, 3.632, 6.453], [10.361, 4.846, 8.628], [8.094, 7.027, 15.679], [3.841, 4.795, 5.932], [1.033, 4.197, 7.714], [7.846, 0.888, 7.042], [7.311, 0.819, 10.169], [4.619, 9.942, 10.116], [4.77, 3.497, 5.532], [8.012, 1.721, 15.276], [10.114, 1.162, 10.193], [10.35, 7.612, 14.005], [8.081, 8.376, 7.027], [1.217, 0.791, 8.364], [6.789, 1.646, 14.308], [1.856, 8.238, 7.545], [8.476, 9.999, 17.386], [0.501, 10.473, 9.571], [8.982, 2.022, 6.746], [10.392, 9.069, 8.997], [8.244, 9.591, 13.683], [5.373, 8.464, 10.105], [1.455, 2.813, 14.806], [2.26, 1.358, 7.262], [3.602, 4.779, 7.531], [3.718, 9.927, 8.755], [7.177, 9.346, 12.501], [2.317, 4.683, 5.339], [7.945, 2.269, 10.654], [2.225, 10.017, 12.099], [7.567, 8.204, 8.587], [1.594, 2.268, 6.113], [10.159, 4.002, 5.502], [4.715, 6.122, 5.61], [6.066, 3.047, 6.416], [5.962, 5.182, 11.876], [5.693, 0.65, 10.038], [0.318, 7.854, 8.021], [0.245, 6.421, 8.794], [1.306, 9.826, 10.796], [8.157, 9.908, 6.486], [2.413, 8.631, 12.95], [4.162, 3.597, 8.473], [10.1, 2.851, 12.247], [7.207, 6.219, 11.787], [7.372, 3.883, 5.891], [3.384, 2.216, 8.074], [7.768, 0.681, 8.628], [3.17, 9.232, 7.379], [5.41, 7.195, 6.62], [4.203, 4.014, 10.048], [7.236, 6.416, 10.189], [2.895, 2.038, 15.176], [5.585, 6.609, 8.135], [2.811, 0.039, 6.485], [3.827, 1.496, 14.047], [9.612, 7.793, 6.9], [8.996, 4.578, 7.776], [4.389, 8.449, 6.688], [5.712, 3.369, 7.988], [8.595, 5.629, 12.373], [4.206, 10.496, 24.232], [2.138, 7.059, 18.888], [5.678, 10.497, 22.847], [5.774, 9.095, 19.257], [2.913, 8.754, 24.604], [8.198, 6.995, 22.653], [1.718, 5.535, 16.824], [7.417, 6.936, 19.367], [2.968, 10.411, 20.487], [8.201, 3.496, 22.654], [2.296, 1.788, 20.932], [4.206, 3.497, 24.235], [6.79, 5.249, 23.139], [9.525, 8.494, 20.666], [0.75, 5.31, 18.764], [5.673, 6.998, 22.845], [0.107, 1.746, 24.655], [0.106, 8.748, 24.658], [1.844, 7.555, 14.43], [9.638, 5.16, 20.244], [8.564, 3.402, 20.687], [6.962, 1.82, 21.081], [7.4, 3.247, 18.996], [2.952, 10.498, 22.646], [5.354, 8.745, 24.66], [1.69, 8.704, 20.949], [9.458, 3.496, 24.235], [3.65, 6.684, 15.154], [1.539, 5.251, 23.133], [4.882, 7.115, 19.02], [2.049, 8.438, 16.254], [10.231, 3.988, 17.636], [1.543, 1.749, 23.132], [0.422, 7.0, 22.842], [4.421, 5.253, 20.607], [6.793, 1.747, 23.14], [7.114, 0.314, 19.012], [9.538, 1.715, 20.618], [6.054, 5.392, 19.225], [3.496, 7.039, 17.224], [5.678, 3.498, 22.848], [1.825, 5.244, 20.881], [1.542, 8.749, 23.131], [0.427, 10.498, 22.842], [0.104, 5.248, 24.658], [5.351, 5.248, 24.661], [10.053, 7.034, 18.297], [3.128, 3.638, 20.57], [9.456, 6.997, 24.235], [8.204, 10.491, 22.654], [4.241, 8.787, 20.724], [7.801, 3.224, 15.983], [9.513, 1.531, 14.782], [8.445, 10.483, 20.541], [2.95, 3.499, 22.651], [9.46, 10.495, 24.234], [8.164, 5.249, 24.608], [8.167, 1.749, 24.61], [0.43, 8.646, 19.22], [2.91, 5.253, 24.604], [6.9, 9.061, 20.963], [7.062, 5.05, 21.016], [6.791, 8.747, 23.138], [2.946, 7.006, 22.649], [0.425, 3.499, 22.842], [2.914, 1.75, 24.604], [4.203, 6.999, 24.233], [5.354, 1.747, 24.661], [3.34, 7.009, 20.578], [2.252, 3.816, 18.753], [8.164, 8.746, 24.611], [4.323, 4.915, 14.505], [9.516, 9.231, 16.399], [4.656, 0.42, 19.495], [7.338, 8.81, 17.692], [7.513, 5.343, 17.442], [8.938, 8.462, 14.847], [2.784, 9.949, 17.089], [5.762, 10.019, 12.812], [8.25, 7.131, 17.562], [3.707, 3.727, 17.627], [0.796, 4.489, 15.565], [7.896, 0.809, 16.653], [8.465, 3.691, 17.574], [9.564, 4.836, 14.956], [4.753, 3.126, 19.123], [7.746, 5.171, 15.434], [2.706, 1.114, 16.479], [4.625, 5.294, 17.446], [1.908, 10.033, 18.757], [9.517, 10.11, 18.71], [3.75, 4.445, 12.717], [6.975, 7.705, 12.42], [5.431, 1.261, 13.18], [8.631, 6.783, 20.754], [4.287, 8.938, 17.494], [0.265, 1.8, 13.54], [3.656, 10.317, 11.372], [3.702, 3.387, 15.822], [1.341, 5.571, 13.982], [10.007, 5.831, 13.446], [6.025, 1.769, 19.463]]}, "structure_after_r2SCAN": {"cell_angstrom": [10.5, 10.5, 30.0], "elements": "O Si Si Si O O O Si O O O Si Si O Si O Si Si Si O Si O O Si O O O Si Si O O O O O Si O O Si O O Si O O O O Si O O Si O O O O Si O Si O O O Si Si O O Si O O O O O O O O Hf O O Hf O O O O Hf O O Hf Hf O Hf O O O Hf O Hf O O O O O Hf O Hf O O O Hf O O Hf O O Hf Hf O O Hf O O O O Hf Hf O O O O Hf O Hf O O Hf O O O Hf O O O Hf O Hf O O Hf O O O O Ga Ga O Ga Ga Ga O Ga O O Ga O O O O O O Ga Ga O Ga O O O Ga Ga", "tags": "111000111110010001101110010110011100010110000011001010110000011100100001212122111212211222111112212121112212111121222211221111222212112222221121111111111111111111111111111111", "positions_angstrom": [[5.372, 2.452, 11.932], [4.865, 3.906, 11.574], [6.372, 7.418, 9.29], [1.159, 3.825, 6.128], [6.919, 7.622, 6.143], [6.469, 1.469, 6.365], [10.125, 3.909, 9.951], [9.577, 2.571, 10.752], [1.498, 0.446, 13.067], [7.806, 10.025, 11.169], [6.184, 4.882, 14.613], [8.874, 3.632, 6.453], [10.361, 4.846, 8.628], [8.109, 6.818, 15.657], [3.841, 4.795, 5.932], [1.033, 4.197, 7.714], [7.846, 0.888, 7.042], [7.34, 0.76, 10.176], [4.634, 9.907, 10.099], [4.77, 3.497, 5.532], [8.019, 1.509, 15.195], [10.168, 1.128, 10.263], [10.347, 7.46, 13.946], [8.081, 8.376, 7.027], [1.217, 0.791, 8.364], [6.772, 1.546, 14.257], [1.856, 8.238, 7.545], [8.341, 9.8, 17.334], [0.528, 10.457, 9.562], [8.982, 2.022, 6.746], [10.392, 9.069, 8.997], [8.231, 9.431, 13.724], [5.376, 8.43, 10.112], [1.434, 2.653, 14.663], [2.26, 1.358, 7.262], [3.602, 4.779, 7.531], [3.718, 9.927, 8.755], [7.194, 9.228, 12.5], [2.317, 4.683, 5.339], [7.97, 2.205, 10.686], [2.262, 9.948, 12.053], [7.567, 8.204, 8.587], [1.594, 2.268, 6.113], [10.159, 4.002, 5.502], [4.715, 6.122, 5.61], [6.066, 3.047, 6.416], [5.987, 5.063, 11.85], [5.726, 0.592, 10.058], [0.318, 7.854, 8.021], [0.245, 6.421, 8.794], [1.373, 9.763, 10.739], [8.157, 9.908, 6.486], [2.445, 8.547, 12.888], [4.162, 3.597, 8.473], [10.109, 2.852, 12.256], [7.201, 6.119, 11.721], [7.372, 3.883, 5.891], [3.384, 2.216, 8.074], [7.768, 0.681, 8.628], [3.17, 9.232, 7.379], [5.41, 7.195, 6.62], [4.193, 3.966, 10.066], [7.211, 6.357, 10.14], [2.823, 1.826, 15.111], [5.585, 6.609, 8.135], [2.811, 0.039, 6.485], [3.841, 1.252, 14.081], [9.612, 7.793, 6.9], [8.996, 4.578, 7.776], [4.389, 8.449, 6.688], [5.712, 3.369, 7.988], [8.595, 5.502, 12.26], [3.921, 10.297, 24.173], [1.901, 6.85, 18.829], [5.394, 10.298, 22.788], [5.52, 8.922, 19.199], [2.629, 8.555, 24.546], [7.914, 6.797, 22.594], [1.411, 5.144, 16.833], [7.18, 6.691, 19.339], [2.69, 10.209, 20.426], [7.917, 3.298, 22.595], [2.01, 1.57, 20.899], [3.922, 3.298, 24.176], [6.506, 5.051, 23.08], [9.276, 8.386, 20.615], [0.428, 5.051, 18.9], [5.389, 6.799, 22.786], [-0.178, 1.548, 24.596], [-0.178, 8.549, 24.599], [1.845, 7.419, 14.301], [9.403, 5.151, 20.539], [8.332, 3.309, 20.575], [6.66, 1.595, 21.03], [6.939, 3.095, 18.975], [2.668, 10.299, 22.588], [5.069, 8.547, 24.601], [1.416, 8.51, 20.88], [9.173, 3.298, 24.176], [3.52, 6.439, 15.181], [1.255, 5.052, 23.074], [4.651, 6.933, 18.97], [1.896, 8.219, 16.165], [9.632, 3.57, 18.555], [1.259, 1.55, 23.073], [0.138, 6.801, 22.783], [4.132, 5.062, 20.541], [6.509, 1.548, 23.081], [6.822, 0.14, 18.939], [9.219, 1.558, 20.674], [5.79, 5.172, 19.2], [3.29, 6.864, 17.226], [5.393, 3.299, 22.789], [1.549, 5.033, 20.826], [1.258, 8.55, 23.072], [0.142, 10.3, 22.783], [-0.18, 5.05, 24.599], [5.067, 5.049, 24.602], [9.814, 6.782, 18.324], [2.863, 3.41, 20.518], [9.171, 6.799, 24.176], [7.92, 10.292, 22.596], [3.973, 8.594, 20.661], [7.949, 3.04, 15.89], [9.505, 1.253, 14.692], [8.155, 10.362, 20.487], [2.666, 3.3, 22.592], [9.176, 10.296, 24.175], [7.88, 5.051, 24.55], [7.882, 1.55, 24.551], [0.166, 8.465, 19.142], [2.626, 5.054, 24.545], [6.642, 8.851, 20.903], [6.736, 4.784, 20.969], [6.507, 8.549, 23.079], [2.662, 6.808, 22.59], [0.141, 3.301, 22.784], [2.63, 1.551, 24.545], [3.918, 6.8, 24.174], [5.07, 1.548, 24.602], [3.084, 6.818, 20.52], [1.916, 3.57, 18.751], [7.88, 8.548, 24.552], [4.338, 4.712, 14.563], [9.461, 9.032, 16.438], [4.373, 0.219, 19.464], [7.201, 8.612, 17.648], [7.317, 5.124, 17.354], [8.948, 8.269, 14.847], [2.564, 9.759, 17.019], [5.769, 9.864, 12.829], [8.035, 6.898, 17.547], [3.336, 3.557, 17.593], [0.862, 4.359, 15.267], [7.814, 0.621, 16.582], [8.099, 3.421, 17.604], [9.593, 4.673, 14.816], [4.366, 2.878, 19.096], [7.801, 4.974, 15.349], [2.478, 0.916, 16.393], [4.352, 5.073, 17.45], [1.669, 9.816, 18.67], [9.292, 9.991, 18.697], [3.787, 4.338, 12.765], [7.005, 7.59, 12.391], [5.411, 1.108, 13.133], [8.401, 6.721, 20.736], [4.073, 8.769, 17.467], [0.215, 1.656, 13.443], [3.703, 10.298, 11.386], [3.603, 3.16, 15.815], [1.353, 5.446, 13.783], [10.006, 5.696, 13.298], [5.711, 1.584, 19.424]]}, "run_times": ["melt and quench of 2 cells with the learned potential PET-MAD, 64 runs (174 atoms): 2,351 to 6,699 s each on 4 vCPUs (AMD EPYC, Intel Xeon).", "r²SCAN relaxation, 128 runs (174 atoms): 99 to 1,350 s each on 16 vCPUs (AMD EPYC, Intel Xeon).", "HSE06 single point, 4 runs (174 atoms): 418 to 975 s each on 16 vCPUs (AMD EPYC, Intel Xeon)."]}